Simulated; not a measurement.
{"formula": "Ba2PtSb3", "space_group": "Fmmm", "property": "orbital make-up of the electronic states", "method": {"name": "r²SCAN+rVV10, with Löwdin's projections of the states", "program": "our DFT code", "known_error": "In our tests on 61 crystals, our DFT code and VASP agreed within 0.05 eV on a centre and 1 point on a share nine times in ten, but another choice of orbitals often changes a share by 10 to 60% of itself, and typically moves a centre by 0.1 eV, or by 0.3 for an early metal's d and 0.7 for a metal's p."}, "notes": ["Our DFT code projects the states on free atoms' orbitals, made orthogonal by Löwdin's method, and our own script averages over energy, so counts and shares are approximate.", "A shell's centre is the mean energy of the middle 80% of its filled states, over all its element's atoms, and its marks are the means around their 10% and 90% points. Its count includes its share of the bonds, so a formally empty shell has one too.", "Energies are from the Fermi level, and states are counted down to −12 eV, or −17 for Ba 5p, Sb 5s and Sb 5p. A shell may have gaps between its marks, so its centre is a mean and needn't be a level. Weight in a distant band can pull a mark far out, and the centre too.", "Densities of states are of both spins, and are converged to about 5%, except beside narrow peaks and in dips. Those at the Fermi level are averaged over about 0.1 eV, so beside a steep edge they take in its tail.", "The rest of the states lies in shells that aren't named, such as most elements' outer s, or in no orbital, as between the atoms. Most metals' empty p shells aren't projected on, so their neighbours' counts and shares take in part of that weight.", "The empty d shell of Ba is projected on for the shares, and not for the counts.", "The d shell of Ba is wide enough to take in part of the neighbours' states, so its weight at the Fermi level can be too high.", "These states are calculated without spin–orbit coupling, which would split Ba 5p, Pt 5d and Sb 5p."], "values": {"filled_shells": {"Ba 5p": {"electrons_per_atom": 6.0, "centre_eV": -13.71, "lower_mark_eV": -13.9, "upper_mark_eV": -13.3}, "Pt 5d": {"electrons_per_atom": 9.3, "centre_eV": -2.91, "lower_mark_eV": -4.3, "upper_mark_eV": -1.3}, "Sb 5s": {"electrons_per_atom": 1.7, "centre_eV": -9.36, "lower_mark_eV": -11.0, "upper_mark_eV": -4.8}, "Sb 5p": {"electrons_per_atom": 3.9, "centre_eV": -2.67, "lower_mark_eV": -6.0, "upper_mark_eV": -0.5}}, "states_at_the_fermi_level_per_eV_per_atom": 0.45, "mean_states_per_eV_per_atom_in_ranges_from_the_fermi_level": {"−1.5 to 0 eV": 0.63, "−0.3 to 0 eV": 0.52, "0 to 0.3 eV": 0.41, "0 to 1.5 eV": 0.37}, "shares_at_the_fermi_level_percent": {"Sb 5p": 55, "Ba 5d": 23, "Pt 5d": 13, "Sb 5s": 4, "the rest": 5}, "states_at_the_fermi_level_per_eV_per_atom_of_its_element": {"Ba 5d": 0.31, "Pt 5d": 0.36, "Sb 5s": 0.034, "Sb 5p": 0.49}}, "structure": {"cell": {"a": 9.684, "b": 10.119, "c": 15.991}, "sites": [["Ba", "8f", 0.25, 0.25, 0.25], ["Ba", "8g", 0.2396, 0, 0], ["Pt", "8i", 0, 0, 0.3242], ["Sb", "8i", 0, 0, 0.1632], ["Sb", "16m", 0, 0.217, 0.4119]], "relaxed_in": "r²SCAN+rVV10", "starting_structure": "a calculated one from the Alexandria database"}, "ground_state": {"method": "r²SCAN+rVV10", "program": "our DFT code", "energy_above_hull_meV_per_atom": 101, "magnetic_order": "none"}, "notes_on_the_results": {"notes": ["Within 1.5 eV of the Fermi level the density of states, per eV and atom and averaged over about 0.1 eV, is highest (0.85) at −1.10 eV. It stays above half of that from −1.88 to +0.13 eV, which reaches beyond those 1.5 eV. Within 1.5 eV of the Fermi level it is lowest (0.20) at +0.85 eV."]}, "run_times": {"this_property": ["Our DFT code, r²SCAN+rVV10 single point with density of states, 2 runs (12 atoms, 6×6×6 k-mesh, 10×10×10 k-mesh for the density of states): 45 to 53 s each on 16 vCPUs (AMD EPYC).", "Of these, the runs added for the analysis of the shells (methods run: r²SCAN+rVV10) used 12 vCPU-minutes.", "Of these, the runs added for the analysis of the Fermi level (methods run: r²SCAN+rVV10) used 14 vCPU-minutes.", "A calculation may also rest on runs that weren't added for it."]}}